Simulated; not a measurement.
{"formula": "CsK2(O2)3", "space_group": "P6/mmm", "property": "orbital make-up of the electronic states", "method": {"name": "r²SCAN, with Löwdin's projections of the states", "program": "our DFT code", "known_error": "In our tests on 61 crystals, our DFT code and VASP agreed within 0.05 eV on a centre and 1 point on a share nine times in ten, but another choice of orbitals often changes a share by 10 to 60% of itself, and typically moves a centre by 0.1 eV, or by 0.3 for an early metal's d and 0.7 for a metal's p."}, "notes": ["Our DFT code projects the states on free atoms' orbitals, made orthogonal by Löwdin's method, and our own script averages over energy, so counts and shares are approximate.", "A shell's centre is the mean energy of the middle 80% of its filled states, over all its element's atoms, and its marks are the means around their 10% and 90% points. Its count includes its share of the bonds, so a formally empty shell has one too.", "What a shell has below the lowest energy that is counted, as in the 2s bands of N, O and F, is left out, so its count can be short.", "Energies are from the valence-band top, and states are counted down to −12 eV, or −17 for Cs 5p and K 3p. A shell may have gaps between its marks, so its centre is a mean and needn't be a level. Weight in a distant band can pull a mark far out, and the centre too.", "The shares of the highest filled and the lowest empty state are means over any states that are degenerate with them. Those within 0.3 eV can differ, since a flatter band nearby can outweigh that state.", "The rest of the states lies in shells that aren't named, such as most elements' outer s, or in no orbital, as between the atoms. Most metals' empty p shells aren't projected on, so their neighbours' counts and shares take in part of that weight.", "The empty d shell of Cs isn't projected on, so the other atoms' shares take in part of that weight.", "These states are calculated without spin–orbit coupling, which would split Cs 5p.", "The remaining notes are on the crystal's structure and ground state.", "A non-collinear magnetic order, of which none was calculated, may be lower.", "Where the moments lie on non-metals, the gap in r²SCAN can be far narrower than a hybrid functional's.", "r²SCAN can choose the wrong magnetic order, or give one to a crystal that really has none."], "caution": "The crystal's structure or ground state is in some doubt; see the notes after the results.", "values": {"filled_shells": {"Cs 5p": {"electrons_per_atom": 5.9, "centre_eV": -8.8, "lower_mark_eV": -9.5, "upper_mark_eV": -7.0}, "K 3p": {"electrons_per_atom": 6.0, "centre_eV": -13.47, "lower_mark_eV": -13.6, "upper_mark_eV": -13.4}, "O 2p": {"electrons_per_atom": 4.2, "centre_eV": -4.5, "lower_mark_eV": -7.1, "upper_mark_eV": -0.5}}, "shares_within_0.3_eV_of_the_valence_band_top_percent": {"O 2p": 98, "the rest": 2}, "shares_within_0.3_eV_of_the_conduction_band_bottom_percent": {"O 2p": 96, "the rest": 4}, "shares_of_the_highest_filled_state_percent": {"O 2p": 99, "the rest": 1}, "shares_of_the_lowest_empty_state_percent": {"O 2p": 96, "the rest": 4}}, "structure": {"cell": {"a": 7.195, "c": 3.828}, "sites": [["Cs", "1a", 0, 0, 0], ["K", "2d", "1/3", "2/3", 0.5], ["O", "6j", 0.4075, 0, 0]], "relaxed_in": "r²SCAN", "starting_structure": "a calculated one from the Alexandria database"}, "ground_state": {"method": "r²SCAN", "program": "our DFT code", "energy_above_hull_meV_per_atom": 49, "magnetic_order": "antiferromagnetic"}, "notes_on_the_results": {"notes": ["The highest energy at which Cs 5p holds most of the states is −8.30 eV, and the next band begins 0.80 eV above that. The highest energy at which K 3p holds most of the states is −13.35 eV, and the next band begins 3.60 eV above that.", "The remaining notes are on the crystal's structure and ground state.", "In its magnetic order, a distortion strains the crystal by up to 0.3% and shifts atoms by up to 0.03 Å, which is averaged out in the structure that is given."]}, "run_times": {"this_property": ["Our DFT code, r²SCAN single point with density of states (18 atoms, 100 k-points, 648-point k-mesh for the density of states, spin-polarised): 46 s on 16 vCPUs (Intel Xeon)."]}}